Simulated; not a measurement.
{"formula": "Mg2V2O7", "space_group": "P-1", "property": "band gap under pressure", "method": {"name": "r²SCAN, from cells of slightly less and more volume with the shape and atoms relaxed, at 0 K", "program": "dft", "known_error": "In our tests of r²SCAN on nine mostly stiff crystals without moments, the gap's dE/d ln V was on average 1.0 eV from the measured one and its dE/dP 7 meV per GPa, though a soft crystal's error per GPa can be many times that."}, "notes": ["The remaining notes are on the crystal's structure and ground state.", "A real form can lie above another if it is made at high pressure or temperature. DFT can also misrank two forms, as r²SCAN puts rutile above anatase, and hcp Co above bcc.", "In our tests on thirteen oxides of pentavalent V, the gap in r²SCAN was from 13% narrower than the measured one to 30% wider, and more often wider."], "caution": "Some of these results are doubtful; see the notes after them.", "structure": {"cell": {"a": 4.93, "b": 5.406, "c": 10.592, "alpha": 101.01, "beta": 102.39, "gamma": 98.56}, "sites": [["Mg", "2i", 0.012, 0.2896, 0.084], ["Mg", "2i", 0.074, 0.2869, 0.5832], ["V", "2i", 0.3575, 0.2906, 0.8634], ["V", "2i", 0.4621, 0.1523, 0.3598], ["O", "2i", 0.1323, 0.4598, 0.7862], ["O", "2i", 0.1925, 0.0783, 0.9329], ["O", "2i", 0.2094, 0.0543, 0.4378], ["O", "2i", 0.2642, 0.6148, 0.5402], ["O", "2i", 0.2929, 0.5812, 0.0448], ["O", "2i", 0.3172, 0.2636, 0.2344], ["O", "2i", 0.3982, 0.1195, 0.7095]], "relaxed_in": "r²SCAN", "starting_structure": "a measured one from the Crystallography Open Database"}, "values": {"gap_slope_with_pressure_meV_per_GPa": null, "gap_slope_with_log_volume_eV": null, "least_direct_gap_slope_with_log_volume_eV": null, "hydrostatic_bulk_modulus_GPa": 84.1}, "ground_state": {"method": "r²SCAN", "program": "dft", "energy_above_hull_meV_per_atom": 9, "band_gap_eV": 3.12, "magnetic_order": "none"}, "notes_on_the_results": {"notes": ["With 2% less and more volume (steps of 0.02 in ln V), and the shape and atoms relaxed, the pressure changes by +1.73 and −1.63 GPa, which is a bulk modulus of 84.1 GPa. Each 1% of volume changes a by 0.16%, b by 0.37% and c by 0.47%, and the angles too.", "The r²SCAN gap changes by −42 meV when squeezed and by +61 meV when stretched. Those make no single slope. The squeezed side alone gives a dE/d ln V of 2.10 eV and the stretched side 3.05, and neither counts as a result.", "The least direct gap changes by −45 meV when squeezed and by +63 meV when stretched. Those make no single slope. The squeezed side alone gives a dE/d ln V of 2.27 eV and the stretched side 3.13, and neither counts as a result.", "The remaining notes are on the crystal's structure and ground state.", "The crystal lies 9 meV per atom above another structure of this formula, a measured one (COD 9009746) in space group P2_1/c."]}, "run_times": {"this_property": ["r²SCAN relaxation in a fixed cell, 11 runs (22 atoms, 168 k-points): from 44 s (5 steps) to 3.0 min (9 steps) on 16 vCPUs, summing to 18 min.", "r²SCAN single point with band energies, 3 runs (22 atoms, 40 k-points, bands at 74 k-points): 6 to 17 s each on 16 vCPUs (AMD EPYC), summing to 29 s.", "Together these used 4.9 vCPU-hours."]}}